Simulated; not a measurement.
{"formula": "CrRu3Ga2", "space_group": "P4/mmm", "property": "magnetic moments under pressure", "method": {"name": "r²SCAN, from cells of slightly less and more volume with the shape and atoms relaxed, at 0 K", "program": "dft", "known_error": "In our tests of r²SCAN on three strongly magnetic metals, the net moment's fall with pressure was within 12% of the measured one in two of them, but three times too small in YFe₂, and in 29 crystals whose d ln m/d ln V was 1 or more, another meta-GGA found no magnetic order in half, and typically differed by a factor of two in the rest."}, "notes": ["The remaining notes are on the crystal's structure and ground state.", "r²SCAN puts the magnetic metals Cr, Fe and Co too low in energy beside many of their compounds, so one that has been made can seem unstable, most of all where that element is among its competing phases.", "r²SCAN can give a metal moments that are too large, or that the real one lacks, and can choose the wrong order."], "values": {"log_moment_slope_with_log_volume": 3.41, "hydrostatic_bulk_modulus_GPa": 225}, "structure": {"cell": {"a": 2.975, "c": 9.039}, "sites": [["Cr", "1a", 0, 0, 0], ["Ru", "1d", 0.5, 0.5, 0.5], ["Ru", "2h", 0.5, 0.5, 0.1644], ["Ga", "2g", 0, 0, 0.3348]], "relaxed_in": "r²SCAN", "starting_structure": "a calculated one from the Alexandria database"}, "ground_state": {"method": "r²SCAN", "program": "dft", "energy_above_hull_meV_per_atom": 24, "magnetic_order": "ferromagnetic"}, "notes_on_the_results": {"notes": ["With 2% less and more volume (steps of 0.02 in ln V), and the shape and atoms relaxed, in the same magnetic order, the pressure changes by +4.74 and −4.27 GPa, which is a bulk modulus of 225 GPa. Each 1% of volume changes a by 0.33% and c by 0.33%.", "The integral of the spin density's size, which is 0.50 μB per atom, changes by −6.56% when squeezed and by +7.07% when stretched, so d ln m/d ln V is 3.41. The net moment changes by −0.014 and +0.012 μB per formula unit."]}, "run_times": {"this_property": ["r²SCAN relaxation in a fixed cell, 5 runs (6 atoms, 1,152 k-points, spin-polarised): from 9 s (1 step) to 16 s (3 steps) on 16 vCPUs (AMD EPYC), summing to 70 s."]}}